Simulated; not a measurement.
{"subject": "Diffusion of one Rh adatom at a B step (with a triangular microfacet), with Mg in every second site of its edge, of Rh(111)", "series": ["Rh adatoms at a B step (with a triangular microfacet) of Rh(111), with a solute in its edge, in which the solute changes"], "substrate": "The cell has Mg₂Rh₉₄ and one adatom, in 10.69 × 12.54 Å at 90°, and is 24.7 Å high. It was cut from the fcc crystal (a = 3.780 Å in PBEsol), with close-packed rows along x, and its lowest 48 atoms are held. The slab is the vicinal (3 3 2) face, whose straight steps have no kinks and lie only five or six rows apart. The added element's arrangement is a chosen model, and wasn't compared with others, such as mixed, clustered or misfitted ones. The clean slab was relaxed in each semilocal method, also from one random shake, which found nothing lower by over 0.02 eV. No other reconstruction was tried, whatever the real face does.", "method": {"PBEsol": "Plane-wave PAW in the DFT code, with a cutoff of 420 eV (the middle of a smooth one), 3 × 3 k-points centred on Γ, Gaussian smearing of 0.15 eV extrapolated to zero, and a dipole correction. Spin is collinear, with a free moment. Each site and saddle is converged to 0.03 eV/Å on DFT's own forces, and each saddle's DFT curvature along its path is negative or nearly zero, unless a doubt says otherwise. Forces had an SCF tolerance of 1e-6 eV an atom, which is looser than the default. Each energy had the default, and the program's search for lower electronic states. In a magnetic slab that search keeps the order of the slab's moments.", "r²SCAN+rVV10": "Converged in the same way at its own lattice constant (+0.2%), with a cutoff of 450 eV. Its points began at PBEsol's, and it had no search of its own for other sites or paths.", "RPBE": "Converged in the same way at its own lattice constant (+1.9%), with a cutoff of 420 eV. Its points began at PBEsol's, and it had no search of its own for other sites or paths.", "search": "The learned potential PET-MAD-S v1.6.0, corrected to this case's 45 PBEsol points, proposed the structures. From 26 unlike places it found 6 sites and traced 6 paths between sites, and 3 exchanges with one surface atom, of which DFT followed the lowest if it came within about 0.6 eV of the hops. Every energy here is DFT's, but which sites a saddle joins, and the stability of each point in other directions, rest on that corrected potential.", "left_out": "The energies have no zero-point or thermal part, and no spin–orbit coupling. The cell is neutral, and the surface has no defects but those named."}, "known_errors": ["Against 5 measured barriers along steps, r²SCAN+rVV10's median error is 35% (0.27 eV), and against 10 measured Ehrlich–Schwoebel barriers it is 0.15 eV (120% of their mean size), with 0.68 eV the worst. PBEsol's are 39% and 136%, and RPBE's 30% and 98%. Always guessing the median measured value would err by 18% and 0.05 eV (44%), so both miss our marks. It was noticed afterwards that one measured descent probably counts from a trap at the step's brink. Counted so, r²SCAN+rVV10's median error falls to 0.10 eV (85%), which still misses. Real steps have kinks, at which descent can be easier. On flat faces, mostly of metals, r²SCAN+rVV10's barriers have a median error of 26% against 87 measurements, which misses our mark of 20%.", "Against 26 measured adsorption energies of metal atoms, nearly all on metals, r²SCAN+rVV10's median error is 26% (0.53 eV; always guessing the measured median gives 15%), and it binds too strongly in 21. That misses our mark of 10%.", "A harder search from other starts, begun on another potential, was made for 7 random cases of this sort (1 slower one had not ended, and may do worse). It changed none of 27 barriers by over 0.03 eV, and 1 more had a value in only one of the searches. Rearranged structures are only met by chance, and it met one over 0.1 eV below the usual search's lowest in none of those cases.", "In 4 random cases at steps, one more layer with a finer k-mesh and more vacuum changed barriers by a mean of 0.02 eV (4% of their mean size) and at most 0.05 eV, and adsorption energies by a mean of 0.01 eV (1% or less of their mean size) and at most 0.01 eV. It changed one case's Ehrlich–Schwoebel barriers by more, from +0.09 to -0.06 eV by a hop, and from -0.07 to -0.16 by exchange. Wider terraces weren't tried. "], "meanings": "An adsorption energy is from the clean slab and the free atom, and is negative where the atom binds. The terrace's hop runs along the step, between the first and second rows behind the edge's own. A barrier for descending counts from the lowest site at the brink, or from the terrace's if the brink has none. An Ehrlich–Schwoebel barrier is the descent's saddle less that of the terrace's hop. In an exchange the adatom takes the place of an atom of the edge, and pushes it out to the step's foot. Exchange on the terrace and along the foot isn't covered, though on some (100) faces it is the terrace's easier move.", "doubts": ["Some of these results are doubtful; see the notes after them."], "energies_eV": {"barrier for hopping along the step's foot": {"PBEsol": 0.711, "r²SCAN+rVV10": 0.691, "RPBE": 0.716}, "barrier for descending by a hop": {"PBEsol": 1.375, "r²SCAN+rVV10": 1.18, "RPBE": 1.021}, "Ehrlich–Schwoebel barrier, by a hop": {"PBEsol": 0.985, "r²SCAN+rVV10": 0.885, "RPBE": 0.677}, "barrier for descending by exchange": {"PBEsol": 0.401, "r²SCAN+rVV10": 0.365, "RPBE": 0.298}, "Ehrlich–Schwoebel barrier, by exchange": {"PBEsol": 0.012, "r²SCAN+rVV10": 0.07, "RPBE": -0.046}, "energy at the step's foot, from the terrace": {"PBEsol": -0.895, "r²SCAN+rVV10": -0.812, "RPBE": -0.702}, "adsorption energy at the step's foot": {"PBEsol": -5.881, "r²SCAN+rVV10": -5.023, "RPBE": -4.387}, "adsorption energy in the rearranged structure": {"PBEsol": -6.57}}, "agreement_between_methods": ["The barrier for hopping along the step's foot spans 0.025 eV among these 3 methods, or 4% of their mean size.", "They disagree on the sign of the Ehrlich–Schwoebel barrier, by exchange.", "The adsorption energy at the step's foot spans 1.494 eV among these 3 methods, or 29% of their mean size.", "Of descent by a hop and descent by exchange, descent by exchange is lower in PBEsol, r²SCAN+rVV10 and RPBE."], "rates_per_second": {"about": "At 25, 100, 250 and 400 °C, for crossing one copy of that saddle from the site that its barrier counts from, by transition-state theory with no tunnelling or recrossing. Every method takes PBEsol's prefactors, which treat the adatom alone, on a held slab, as a quantum harmonic oscillator. The prefactors haven't been checked against measurements, and an error of 0.1 eV in a barrier changes a rate 49-fold at 25 °C and 5.6-fold at 400 °C.", "hopping on the terrace": {"prefactor": "2.1e12, 2.1e12, 2.1e12, 2.1e12 (from vibrations of 2.6, 2.7 and 6.0 THz at the site, and 3.3 and 5.9 THz across the saddle)", "PBEsol": "1.2e8, 8.4e8, 7.9e9, 2.8e10", "r²SCAN+rVV10": "3.9e8, 2.2e9, 1.6e10, 4.7e10", "RPBE": "2.7e8, 1.6e9, 1.3e10, 4.0e10", "fastest_over_slowest": "3.3, 2.6, 2, 1.7"}, "hopping along the step's foot": {"prefactor": "2.4e12, 2.4e12, 2.4e12, 2.4e12 (from vibrations of 2.5, 3.9 and 5.2 THz at the site, and 4.0 and 5.3 THz across the saddle)", "PBEsol": "2.3e0, 6.0e2, 3.4e5, 1.1e7", "r²SCAN+rVV10": "5.0e0, 1.1e3, 5.3e5, 1.6e7", "RPBE": "1.9e0, 5.1e2, 3.0e5, 1.0e7", "fastest_over_slowest": "2.6, 2.2, 1.7, 1.5"}, "descending by a hop": {"prefactor": "2.8e12, 2.8e12, 2.8e12, 2.8e12 (from vibrations of 2.5, 3.0 and 6.0 THz at the site, and 2.8 and 5.7 THz across the saddle)", "PBEsol": "1.6e-11, 7.6e-7, 1.6e-1, 1.4e2", "r²SCAN+rVV10": "3.2e-8, 3.3e-4, 1.2e1, 4.1e3", "RPBE": "1.6e-5, 4.6e-2, 4.1e2, 6.4e4", "fastest_over_slowest": "9.6e5, 6.0e4, 2.6e3, 4.5e2"}, "descending by exchange": {"prefactor": "2.1e12, 2.1e12, 2.1e12, 2.1e12 (assumed to be that for hopping on the terrace, so these rates may be tenfold off or more)", "PBEsol": "3.6e5, 8.2e6, 2.9e8, 2.1e9", "r²SCAN+rVV10": "1.4e6, 2.5e7, 6.5e8, 3.9e9", "RPBE": "2.0e7, 2.0e8, 2.9e9, 1.2e10", "fastest_over_slowest": "55, 25, 9.8, 5.9"}}, "sites_and_saddles_in_PBEsol": {"terrace site": {"nearest_neighbours_A": "2 Rh at 2.45, 1 Rh at 2.46", "distance_beyond_the_edge's_row_A": -2.99, "height_over_the_edge's_row_A": 1.99, "most_displaced_atom_of_the_slab": "Rh, by 0.08 Å", "adatom's_Bader_charge_e": -0.04, "adatom's_Hirshfeld_moment_muB": 0.0, "change_in_the_work_function_eV": -0.26, "atoms_around_the_adatom_A": "Rh 0.00 0.00 0.00; Rh 1.38 1.07 -1.72; Rh -1.38 1.07 -1.72; Rh 0.00 -1.24 -2.12; Mg 0.00 3.42 -1.17; Rh -2.68 -1.21 -2.16; Rh 2.68 -1.21 -2.16"}, "saddle on the terrace": {"nearest_neighbours_A": "1 Rh at 2.39, 1 Rh at 2.40, 1 Rh at 2.86", "distance_beyond_the_edge's_row_A": -3.34, "height_over_the_edge's_row_A": 1.96, "most_displaced_atom_of_the_slab": "Rh, by 0.13 Å", "adatom's_Bader_charge_e": -0.02, "adatom's_Hirshfeld_moment_muB": 0.18, "cell's_moment_muB": 0.32, "change_in_the_work_function_eV": -0.25, "adatom's_rough_share_of_the_motion_along_the_path": 0.95, "atoms_around_the_adatom_A": "Rh 0.00 0.00 0.00; Rh 0.70 -0.93 -2.09; Rh -0.74 1.51 -1.71; Rh 1.91 1.36 -1.64; Rh -2.00 -0.82 -2.01; Rh 0.64 3.66 -1.34; Rh 3.33 -0.84 -2.07; Rh -3.40 1.40 -1.70; Rh -0.70 -3.14 -2.47; Rh -0.71 0.27 -4.07"}, "site at the brink": {"energy_over_the_terrace_site_eV": -0.137, "nearest_neighbours_A": "2 Rh at 2.44, 1 Rh at 2.49", "distance_beyond_the_edge's_row_A": -1.55, "height_over_the_edge's_row_A": 1.95, "most_displaced_atom_of_the_slab": "Rh, by 0.07 Å", "adatom's_Bader_charge_e": -0.1, "adatom's_Hirshfeld_moment_muB": 0.0, "change_in_the_work_function_eV": -0.23, "atoms_around_the_adatom_A": "Rh 0.00 0.00 0.00; Rh 1.39 -0.39 -1.97; Rh -1.39 -0.39 -1.97; Rh 0.00 1.86 -1.65; Rh 0.00 -2.64 -2.36; Mg 2.67 2.01 -1.37; Mg -2.67 2.01 -1.37; Rh 0.00 0.82 -3.99"}, "saddle of the descent by a hop": {"energy_over_the_terrace_site_eV": 1.237, "nearest_neighbours_A": "1 Rh at 2.27, 1 Mg at 2.54", "distance_beyond_the_edge's_row_A": 1.15, "height_over_the_edge's_row_A": 1.74, "most_displaced_atom_of_the_slab": "Mg, by 0.12 Å", "adatom's_Bader_charge_e": -0.4, "adatom's_Hirshfeld_moment_muB": 0.46, "cell's_moment_muB": 0.56, "change_in_the_work_function_eV": -0.08, "adatom's_rough_share_of_the_motion_along_the_path": 0.99, "atoms_around_the_adatom_A": "Rh 0.00 0.00 0.00; Rh 0.89 -0.82 -1.92; Mg -1.90 -0.62 -1.57; Rh -0.48 -3.05 -2.25; Rh -0.49 0.42 -3.79; Mg 3.52 -0.66 -1.64"}, "saddle of the descent by exchange": {"energy_over_the_terrace_site_eV": 0.264, "nearest_neighbours_A": "1 Rh at 2.39, 1 Rh at 2.47, 1 Mg at 2.52", "distance_beyond_the_edge's_row_A": -0.8, "height_over_the_edge's_row_A": 1.91, "most_displaced_atom_of_the_slab": "Mg, by 0.37 Å", "adatom's_Bader_charge_e": -0.4, "adatom's_Hirshfeld_moment_muB": 0.0, "change_in_the_work_function_eV": -0.11, "adatom's_rough_share_of_the_motion_along_the_path": 0.69, "atoms_around_the_adatom_A": "Rh 0.00 0.00 0.00; Rh 0.21 -1.16 -2.08; Rh 1.43 1.07 -1.70; Mg -1.28 1.61 -1.45; Rh -2.48 -1.07 -2.04; Rh 2.86 -1.13 -2.09; Rh -1.15 0.07 -4.01"}, "site at the step's foot": {"energy_over_the_terrace_site_eV": -0.895, "nearest_neighbours_A": "1 Rh at 2.47, 1 Rh at 2.50, 1 Rh at 2.55, 1 Rh at 2.72, 1 Mg at 2.74", "distance_beyond_the_edge's_row_A": 2.34, "height_over_the_edge's_row_A": -0.04, "most_displaced_atom_of_the_slab": "Mg, by 0.09 Å", "adatom's_Bader_charge_e": -0.26, "adatom's_Hirshfeld_moment_muB": 0.0, "change_in_the_work_function_eV": 0.0, "atoms_around_the_adatom_A": "Rh 0.00 0.00 0.00; Rh 1.06 1.21 -1.87; Rh 0.98 -2.27 -0.36; Rh -0.32 -1.09 -2.28; Rh -1.64 1.16 -1.83; Mg -1.71 -2.15 -0.07; Rh 2.37 -1.08 -2.27; Rh -0.31 3.47 -1.48; Rh -3.01 -1.07 -2.26"}, "saddle along the step's foot": {"energy_over_the_terrace_site_eV": -0.183, "nearest_neighbours_A": "1 Rh at 2.46, 1 Rh at 2.53, 1 Mg at 2.54, 1 Rh at 2.65, 1 Rh at 2.68", "distance_beyond_the_edge's_row_A": 1.74, "height_over_the_edge's_row_A": -0.11, "most_displaced_atom_of_the_slab": "Mg, by 1.13 Å, with its neighbours 1 Rh at 2.54, 1 Rh at 2.59, 1 Rh at 2.63, 1 Rh at 2.76, 1 Rh at 2.80 Å", "adatom's_Bader_charge_e": -0.37, "adatom's_Hirshfeld_moment_muB": 0.0, "change_in_the_work_function_eV": -0.14, "adatom's_rough_share_of_the_motion_along_the_path": 0.6, "atoms_around_the_adatom_A": "Rh 0.00 0.00 0.00; Rh -1.05 -0.50 -2.17; Rh 0.33 1.83 -1.71; Mg 0.39 -2.34 0.89; Rh 1.63 -0.49 -2.03; Rh -2.10 -1.66 -0.18; Rh 2.86 -1.72 -0.16; Rh -2.35 1.78 -1.69; Rh 0.32 -2.80 -2.47; Rh 3.01 1.80 -1.70; Rh 0.32 0.63 -4.12; Rh -1.06 -4.01 -0.55"}, "rearranged structure": {"energy_over_the_terrace_site_eV": -1.583, "nearest_neighbours_A": "1 Rh at 2.58, 1 Rh at 2.59, 1 Rh at 2.62, 3 Rh at 2.63, 1 Rh at 2.67, 1 Mg at 2.79", "distance_beyond_the_edge's_row_A": -0.01, "height_over_the_edge's_row_A": 0.03, "most_displaced_atom_of_the_slab": "Mg, by 2.62 Å, with its neighbours 1 Rh at 2.66, 2 Rh at 2.68, 1 Rh at 2.76, 1 Rh at 2.79 Å", "adatom's_Bader_charge_e": -0.29, "adatom's_Hirshfeld_moment_muB": 0.0, "change_in_the_work_function_eV": -0.09, "atoms_around_the_adatom_A": "Rh 0.00 0.00 0.00; Rh 0.01 -1.05 -2.35; Rh -2.59 0.00 -0.02; Rh 2.62 0.00 0.00; Rh 1.35 -2.23 -0.36; Rh -1.33 -2.24 -0.36; Rh -1.33 1.28 -1.88; Rh 1.35 1.25 -1.93; Mg 1.35 2.40 0.47; Rh -2.67 -1.04 -2.34; Rh 2.69 -1.05 -2.34; Rh -0.01 3.54 -1.54"}}, "clean_surface": {"work_function_eV": {"PBEsol": 4.71, "r²SCAN+rVV10": 4.68, "RPBE": 4.44}, "largest_Hirshfeld_moment_of_an_atom_muB": {"PBEsol": 0.0, "r²SCAN+rVV10": 0.75, "RPBE": 0.0}}, "free_atom": {"moment_muB": {"PBEsol": 3.0, "r²SCAN+rVV10": 3.0, "RPBE": 3.0}}, "notes_on_the_results": {"doubts": ["The search met a structure in which the atom has gone beneath the surface, or displaced or reacted with its atoms, and which is 0.69 eV lower in PBEsol. So any barriers are those of a metastable adatom. In PBEsol that structure is the exchange's end.", "The clean slab is magnetic in r²SCAN+rVV10 (up to 0.75 μB on an atom), but not in PBEsol and RPBE. That magnetism may be an error of the functional, which its values then carry."]}, "run_times": ["r²SCAN+rVV10 relaxation of a bulk metal in the DFT code (1 atoms): 9 s on 8 vCPUs (AMD EPYC).", "r²SCAN+rVV10 relaxation of a clean slab (96 atoms): 8,041 s on 16 vCPUs (Intel Xeon).", "PBEsol relaxation of a bulk metal in the DFT code (1 atoms): 8 s on 8 vCPUs (AMD EPYC).", "PBEsol relaxation of a clean slab, 2 runs (96 atoms): 138 to 1,039 s each on 16 vCPUs (AMD EPYC, Intel Xeon).", "search for sites and paths on the learned potential PET-MAD-S v1.6.0 (97 atoms): 407 s on 8 vCPUs (AMD EPYC).", "PBEsol single points that steer the search in the DFT code, 10 runs (97 atoms): 103 to 1,074 s each on 16 vCPUs (AMD EPYC, Intel Xeon).", "search for sites and paths on the learned potential PET-MAD-S v1.6.0, corrected to the DFT points so far, 4 runs (97 atoms): 269 to 601 s each on 8 vCPUs (AMD EPYC, Intel Xeon).", "PBEsol points that settle a minimum, and its search for lower states, in the DFT code, 4 runs (97 atoms): 497 to 1,549 s each on 16 vCPUs (AMD EPYC, Intel Xeon).", "PBEsol points that settle a saddle, and its search for lower states, in the DFT code, 6 runs (97 atoms): 730 to 3,747 s each on 16 vCPUs (AMD EPYC, Intel Xeon).", "PBEsol single point of a clean slab, with the search for lower states, in the DFT code (96 atoms): 464 s on 16 vCPUs (AMD EPYC).", "PBEsol states of a free atom in the DFT code (1 atoms): 15 s on 8 vCPUs (AMD EPYC).", "PBEsol single points for the adatom's vibrations in the DFT code, 6 runs (97 atoms): 294 to 1,068 s each on 16 vCPUs (AMD EPYC, Intel Xeon, Intel Xeon 6975P-C).", "r²SCAN+rVV10 single point of a clean slab, with the search for lower states, in the DFT code (96 atoms): 1,525 s on 16 vCPUs (Intel Xeon 6975P-C).", "r²SCAN+rVV10 states of a free atom in the DFT code (1 atoms): 35 s on 8 vCPUs (AMD EPYC).", "r²SCAN+rVV10 points that settle a minimum, and its search for lower states, in the DFT code, 3 runs (97 atoms): 2,526 to 3,891 s each on 32 vCPUs (Intel Xeon).", "r²SCAN+rVV10 points that settle a saddle, and its search for lower states, in the DFT code, 5 runs (97 atoms): 1,445 to 7,283 s each on 32 vCPUs (Intel Xeon).", "RPBE relaxation of a bulk metal in the DFT code (1 atoms): 8 s on 8 vCPUs (AMD EPYC).", "RPBE relaxation of a clean slab, 2 runs (96 atoms): 257 to 746 s each on 16 vCPUs (AMD EPYC, Intel Xeon).", "RPBE single point of a clean slab, with the search for lower states, in the DFT code (96 atoms): 1,070 s on 16 vCPUs (AMD EPYC 9755).", "RPBE states of a free atom in the DFT code (1 atoms): 13 s on 8 vCPUs (AMD EPYC).", "RPBE points that settle a minimum, and its search for lower states, in the DFT code, 3 runs (97 atoms): 762 to 2,594 s each on 16 vCPUs (AMD EPYC, Intel Xeon).", "RPBE points that settle a saddle, and its search for lower states, in the DFT code, 5 runs (97 atoms): 887 to 3,388 s each on 16 vCPUs (AMD EPYC, AMD EPYC 9755, Intel Xeon)."]}